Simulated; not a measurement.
{"formula": "NaCuPaS3", "space_group": "Cmcm", "property": "electric field gradients and quadrupole couplings", "method": {"name": "r²SCAN", "program": "dft", "known_error": "In our tests on 74 crystals, none a known magnet or with a U, 83 quadrupole couplings lay typically 10% from the measured ones, but small ones can be far off, and in four salts with nearly degenerate d orbitals Fe's Mössbauer splittings were mostly 1.6 to 3 times too large."}, "notes": ["The gradients are for atoms at rest. Vzz is the tensor's principal value of largest size. A coupling is the size of eQVzz/h, for the isotope's tabulated quadrupole moment Q (Stone, IAEA, INDC(NDS)-0833, 2021). A site's number counts its element's sites in the structure's order.", "Spin–orbit coupling is left out, which can move the gradients at and beside Pa. In our tests it moved some heavy elements' by next to nothing, and Bi's in Bi₂Se₃ by over half.", "The gradients are those of the magnetic state, whose order, uneven filling of the orbitals or slight distortion can give a site a gradient or an asymmetry that the structure's symmetry forbids. Where it makes a site's atoms differ, the largest is given. An NQR line leaves out the hyperfine field of that order, which would split it.", "The remaining notes are on the crystal's structure and ground state.", "Few compounds of Pa have been made, so a missing competing phase is likelier than usual.", "A partly filled 5f shell has several states in r²SCAN, and a calculation can end in one that is up to 0.1 eV per atom above the lowest, with another gap and another ranking of the magnetic orders.", "r²SCAN puts the filled 5f levels of protactinium too high and the empty ones too low, so the real gap may be much wider than r²SCAN's.", "With spin–orbit coupling a gap in r²SCAN is usually too narrow, so it needn't be nearer the real one than the gap without.", "r²SCAN can choose the wrong magnetic order, or give one to a crystal that really has none."], "caution": "Some of these results are doubtful; see the notes after them.", "structure": {"cell": {"a": 3.972, "b": 12.787, "c": 10.443}, "sites": [["Na", "4c", 0, 0.2506, 0.25], ["Cu", "4c", 0, 0.527, 0.25], ["Pa", "4a", 0, 0, 0], ["S", "4c", 0, 0.9238, 0.25], ["S", "8f", 0, 0.3658, 0.5738]], "relaxed_in": "r²SCAN", "starting_structure": "a calculated one from the Open Quantum Materials Database"}, "values": {"sites": {"Na": {"Vzz_1e21_V_per_m2": -0.28, "asymmetry": 0.99, "isotope": "23Na", "quadrupole_coupling_size_MHz": 0.705, "highest_NQR_line_MHz": 0.406}, "Cu": {"Vzz_1e21_V_per_m2": -0.62, "asymmetry": 0.26, "Vzz_axis": "along c", "isotope": "63Cu", "quadrupole_coupling_size_MHz": 3.32, "highest_NQR_line_MHz": 1.68}, "Pa": {"Vzz_1e21_V_per_m2": null}, "S1": {"Vzz_1e21_V_per_m2": 4.97, "asymmetry": 0.5, "isotope": "33S", "quadrupole_coupling_size_MHz": 8.35, "highest_NQR_line_MHz": 4.35}, "S2": {"Vzz_1e21_V_per_m2": 5.09, "asymmetry": 0.09, "isotope": "33S", "quadrupole_coupling_size_MHz": 8.55, "highest_NQR_line_MHz": 4.28}}}, "ground_state": {"method": "r²SCAN", "program": "dft", "energy_above_hull_meV_per_atom": 14, "magnetic_order": "antiferromagnetic"}, "notes_on_the_results": {"notes": ["In 10²¹ V/m², Vzz comes out as +15.8 (asymmetry 0.81) at Pa. That isn't given as a value, since the f shell may be partly filled, and this calculation can't be relied on for which of its orbitals are filled.", "By Löwdin's projections, Cu's d orbitals hold 9.74 electrons, and dxy + dx²−y² − (dxz + dyz)/2 − dz² is +0.05, with z along the axis of Vzz. These counts move charge from anions to cations, so they compare only between sites with like neighbours, and to about 0.03 electron. A positive imbalance makes Vzz more positive, but uneven p orbitals, which aren't counted, often outweigh it.", "Where the asymmetry is near 1, Vzz's sign and axis say little.", "The remaining notes are on the crystal's structure and ground state.", "The ground state's moments on protactinium are the spins alone, without the orbital moments that spin–orbit coupling brings. The real moments on protactinium, and their order, may be quite different, or they may vanish.", "Against the structure on which the magnetic orders were first compared, the lowest one's relaxation strains the crystal by up to 2.9%."]}, "run_times": {"this_property": ["r²SCAN single point with electric field gradients (24 atoms, 90 k-points, spin-polarised): 5.5 min on 16 vCPUs (Intel Xeon).", "r²SCAN single point (24 atoms, 90 k-points, spin-polarised): 6.7 min on 16 vCPUs (Intel Xeon).", "Together these used 3.3 vCPU-hours."]}}